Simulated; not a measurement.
{"series": "Capture at the levels of F_C in 3C-SiC", "what_changes": "the charge", "about": "These values are gathered from the members' own records, and the series may have further members that aren't given here. A pair of members is compared in the methods that have both. The methods disagree on it if two put it in opposite orders, each by more than any stated margin, and it's otherwise too close to tell if one is within that margin. Signs are counted likewise. A percentage is null where the mean size is within the margin. Agreement between methods doesn't show that they're right.", "quantities": [{"quantity": "the level above the valence band, in eV", "methods_and_checks": ["DFT, in supercells of 120 to 224 sites, with the screened hybrid HSE06, r²SCAN with 1/ε∞ of exact exchange (DD-r²SCAN), the middle-range hybrid HISS and plain r²SCAN. Each has its own band edges and its own curves, along the line between the two charges' minima. A small v is a vacancy. HSE06's levels passed their lab check, missing 55 measured ones, mostly in Si, Ge and GaN, by 0.13 eV on average (10% of the gap), while HISS's and r²SCAN's failed it. HSE06's differences within a host missed by 0.14 eV, nearly their own mean size, its only three in oxides were about 0.4 eV too shallow, and no gate oxide or silicon nitride was checked."], "members": [{"member": "(+3/+2)", "HSE06": 1.1, "DD-r²SCAN": 1.29, "HISS": 1.55, "r²SCAN": 0.67}, {"member": "(+2/+1)", "note": "Its own record has further notes.", "HSE06": 1.26, "DD-r²SCAN": 1.33, "HISS": 1.53, "r²SCAN": 0.89}], "agreement": {"margin": 0.03, "all methods": {"on_each_member's_sign": {"disagree": 0}, "on_each_pair's_order": {"agree": 0, "disagree": 0, "too_close_to_tell": 1}}, "DD-r²SCAN against HSE06": {"on_each_member's_sign": {"disagree": 0}, "on_each_pair's_order": {"agree": 1, "disagree": 0}, "mean_difference": 0.13, "mean_absolute_difference_as_percent_of_the_mean_size": 11.0, "mean_absolute_difference_in_changes_between_members_as_percent_of_their_mean_size": 75.0}, "HISS against HSE06": {"on_each_member's_sign": {"disagree": 0}, "on_each_pair's_order": {"agree": 0, "disagree": 0, "too_close_to_tell": 1}, "mean_difference": 0.36, "mean_absolute_difference_as_percent_of_the_mean_size": 30.5, "mean_absolute_difference_in_changes_between_members_as_percent_of_their_mean_size": 112.5}, "r²SCAN against HSE06": {"on_each_member's_sign": {"disagree": 0}, "on_each_pair's_order": {"agree": 1, "disagree": 0}, "mean_difference": -0.4, "mean_absolute_difference_as_percent_of_the_mean_size": 33.9, "mean_absolute_difference_in_changes_between_members_as_percent_of_their_mean_size": 37.5}}}, {"quantity": "the mean of the two charges' relaxation energies, in eV", "methods_and_checks": ["DFT, in supercells of 120 to 224 sites, with the screened hybrid HSE06, r²SCAN with 1/ε∞ of exact exchange (DD-r²SCAN), the middle-range hybrid HISS and plain r²SCAN. Each has its own band edges and its own curves, along the line between the two charges' minima. A small v is a vacancy. These missed their lab check: 20 in HSE06, mostly in GaN, were too large by 0.17 eV on average (53% of their mean), as an offset and not a factor, though changes within a host were good to 28%."], "members": [{"member": "(+3/+2)", "HSE06": 0.17, "DD-r²SCAN": 0.2, "HISS": 0.19, "r²SCAN": 0.17}, {"member": "(+2/+1)", "note": "Its own record has further notes.", "HSE06": 0.75, "DD-r²SCAN": 0.78, "HISS": 0.9, "r²SCAN": 0.64}], "agreement": {"margin": 0.03, "all methods": {"on_each_member's_sign": {"disagree": 0}, "on_each_pair's_order": {"agree": 1, "disagree": 0}}, "DD-r²SCAN against HSE06": {"on_each_member's_sign": {"disagree": 0}, "on_each_pair's_order": {"agree": 1, "disagree": 0}, "mean_difference": 0.03, "mean_absolute_difference_as_percent_of_the_mean_size": 6.5, "mean_absolute_difference_in_changes_between_members_as_percent_of_their_mean_size": 0.0}, "HISS against HSE06": {"on_each_member's_sign": {"disagree": 0}, "on_each_pair's_order": {"agree": 1, "disagree": 0}, "mean_difference": 0.085, "mean_absolute_difference_as_percent_of_the_mean_size": 18.5, "mean_absolute_difference_in_changes_between_members_as_percent_of_their_mean_size": 22.4}, "r²SCAN against HSE06": {"on_each_member's_sign": {"disagree": 0}, "on_each_pair's_order": {"agree": 1, "disagree": 0}, "mean_difference": -0.055, "mean_absolute_difference_as_percent_of_the_mean_size": 12.0, "mean_absolute_difference_in_changes_between_members_as_percent_of_their_mean_size": 19.0}}}, {"quantity": "the classical barrier to capturing a hole, in eV, where the level is in the gap and the curves give one under 2.5", "methods_and_checks": ["DFT, in supercells of 120 to 224 sites, with the screened hybrid HSE06, r²SCAN with 1/ε∞ of exact exchange (DD-r²SCAN), the middle-range hybrid HISS and plain r²SCAN. Each has its own band edges and its own curves, along the line between the two charges' minima. A small v is a vacancy. These missed their lab check: half of 16 in HSE06 were 0.12 to 2.3 eV where the measured activation energy is under 0.09, so a high one doesn't show that the real capture is slow."], "members": [{"member": "(+3/+2)"}, {"member": "(+2/+1)", "note": "Its own record has further notes. HSE06's and DD-r²SCAN's rest on an extended curve.", "HSE06": 0.01, "DD-r²SCAN": 0.03, "HISS": 0.04, "r²SCAN": 0.0}]}]}